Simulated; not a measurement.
{"series": "A radical breaks one of a surface atom's bonds (the etchant: H; the atom's end groups: Cl₃; the atom's bonds to the solid: 1; the atom that the radical attacks: the reacting one; the earlier steps: 2 × Cl₂; the kind of bond: one to the solid)", "what_changes": "the surface and its site", "about": "These values are gathered from the members' own records, and the series may have further members that aren't given here. A pair of members is compared in the methods that have both. The methods disagree on it if two put it in opposite orders, each by more than any stated margin, and it's otherwise too close to tell if one is within that margin. Signs are counted likewise. A percentage is null where the mean size is within the margin. Agreement between methods doesn't show that they're right.", "quantities": [{"quantity": "the adsorption energy, in eV", "methods_and_checks": [{"for": ["Si₀.₅Ge₀.₅(100)-(2×1), with one Cl on each dimer atom; site 3; (*Ge)GeCl₃; bond to *Ge (a back bond)"], "about": "Plane-wave PAW DFT on slabs in VASP 6.6.1, with no zero-point terms. A learned potential proposed the structures, r²SCAN+rVV10 converged them, and any other method is a single point on those. For five abstractions of H from silanes and germane by H or Br atoms in the gas, whose measured activation energies are 0.03 to 0.22 eV, r²SCAN+rVV10 and HSE06-D3(BJ) gave no barrier, and CCSD(T) on r²SCAN+rVV10's paths was 67% too low, so all missed our mark. The highest step of one atom's removal didn't predict the measured activation energies of eight whole etches of Si and SiO₂, and missed our mark. Three of those, all by halogens or their atoms, had a stage for which no path to a stable product was found, and the other five were off by 0.8 eV on average (about 80%). These checks, and any counts of repeated searches, are from calculations in our DFT code, another code. The quickest 26 of 28 steps that were searched afresh in both codes had the same sort of outcome, though in one a search found only a part of the path. Their r²SCAN+rVV10 barriers and other energies differed by a mean 0.018 eV (under 2%), and by at most 0.05 eV but for two reaction energies (0.13 and 0.28 eV), whose searches probably found different products. The other 2 weren't compared. RPBE has no dispersion term, so can put a state that dispersion binds, as it does a large adsorbed molecule, far too high. The methods' agreement is therefore also counted without it. A value “on a cluster” is a hybrid's on the slab, corrected to the named method on a cluster that is cut from it, and so isn't independent of that hybrid's."}, {"for": ["Si₀.₅Ge₀.₅(100)-(2×1), with one Cl on each dimer atom; site 4; (*Ge)SiCl₃; bond to *Ge (a back bond)", "Si₀.₅Ge₀.₅(100)-(2×1), with one Cl on each dimer atom; site 5; (*Si)GeCl₃; bond to *Si (a back bond)"], "about": "Plane-wave PAW DFT on slabs in VASP 6.6.1, with no zero-point terms. A learned potential proposed the structures, r²SCAN+rVV10 converged them, and any other method is a single point on those. For five abstractions of H from silanes and germane by H or Br atoms in the gas, whose measured activation energies are 0.03 to 0.22 eV, r²SCAN+rVV10 and HSE06-D3(BJ) gave no barrier, and CCSD(T) on r²SCAN+rVV10's paths was 67% too low, so all missed our mark. The highest step of one atom's removal didn't predict the measured activation energies of eight whole etches of Si and SiO₂, and missed our mark. Three of those, all by halogens or their atoms, had a stage for which no path to a stable product was found, and the other five were off by 0.8 eV on average (about 80%). These checks, and any counts of repeated searches, are from calculations in our DFT code, another code. The quickest 26 of 28 steps that were searched afresh in both codes had the same sort of outcome, though in one a search found only a part of the path. Their r²SCAN+rVV10 barriers and other energies differed by a mean 0.018 eV (under 2%), and by at most 0.05 eV but for two reaction energies (0.13 and 0.28 eV), whose searches probably found different products. The other 2 weren't compared. RPBE has no dispersion term, so can put a state that dispersion binds, as it does a large adsorbed molecule, far too high. The methods' agreement is therefore also counted without it."}], "members": [{"member": "Si₀.₅Ge₀.₅(100)-(2×1), with one Cl on each dimer atom; site 3; (*Ge)GeCl₃; bond to *Ge (a back bond)", "note": "Its own record lists a doubt. Earlier steps left its group in a pit, and the value includes the relief of any strain there. Its layer is crowded, and the value includes that strain or its relief.", "r²SCAN+rVV10": -0.06, "HSE06-D3(BJ)": -0.02, "rev-vdW-DF2": -0.06, "RPBE": 0.08, "ωB97M-V on a cluster": 0.03}, {"member": "Si₀.₅Ge₀.₅(100)-(2×1), with one Cl on each dimer atom; site 4; (*Ge)SiCl₃; bond to *Ge (a back bond)", "note": "Its own record lists a doubt. Earlier steps left its group in a pit, and the value includes the relief of any strain there. Its layer is crowded, and the value includes that strain or its relief.", "r²SCAN+rVV10": -0.06, "HSE06-D3(BJ)": -0.03, "rev-vdW-DF2": -0.07, "RPBE": 0.05}, {"member": "Si₀.₅Ge₀.₅(100)-(2×1), with one Cl on each dimer atom; site 5; (*Si)GeCl₃; bond to *Si (a back bond)", "note": "Its own record lists a doubt. A search for the etchant's first reaction there has a record of its own. Earlier steps left its group in a pit, and the value includes the relief of any strain there. Its layer is crowded, and the value includes that strain or its relief.", "r²SCAN+rVV10": -0.04, "HSE06-D3(BJ)": -0.02, "rev-vdW-DF2": -0.04, "RPBE": 0.03}], "agreement": {"margin": 0.03, "all methods but RPBE and ωB97M-V on a cluster": {"on_each_member's_sign": {"agree": 0, "disagree": 0, "too_close_to_tell": 3}, "on_each_pair's_order": {"agree": 0, "disagree": 0, "too_close_to_tell": 3}}, "all methods": {"on_each_member's_sign": {"agree": 0, "disagree": 2, "too_close_to_tell": 1}, "on_each_pair's_order": {"agree": 0, "disagree": 0, "too_close_to_tell": 3}}, "HSE06-D3(BJ) against r²SCAN+rVV10": {"on_each_member's_sign": {"agree": 0, "disagree": 0, "too_close_to_tell": 3}, "on_each_pair's_order": {"agree": 0, "disagree": 0, "too_close_to_tell": 3}, "mean_difference": 0.03, "mean_absolute_difference_as_percent_of_the_mean_size": 56.2, "mean_absolute_difference_in_changes_between_members_as_percent_of_their_mean_size": null}, "rev-vdW-DF2 against r²SCAN+rVV10": {"on_each_member's_sign": {"agree": 3, "disagree": 0}, "on_each_pair's_order": {"agree": 0, "disagree": 0, "too_close_to_tell": 3}, "mean_difference": -0.00333, "mean_absolute_difference_as_percent_of_the_mean_size": 6.3, "mean_absolute_difference_in_changes_between_members_as_percent_of_their_mean_size": null}, "RPBE against r²SCAN+rVV10": {"on_each_member's_sign": {"agree": 0, "disagree": 2, "too_close_to_tell": 1}, "on_each_pair's_order": {"agree": 0, "disagree": 0, "too_close_to_tell": 3}, "mean_difference": 0.107, "mean_absolute_difference_as_percent_of_the_mean_size": 200.0, "mean_absolute_difference_in_changes_between_members_as_percent_of_their_mean_size": null}}}, {"quantity": "the reaction energy, in eV", "methods_and_checks": [{"for": ["Si₀.₅Ge₀.₅(100)-(2×1), with one Cl on each dimer atom; site 3; (*Ge)GeCl₃; bond to *Ge (a back bond)"], "about": "Plane-wave PAW DFT on slabs in VASP 6.6.1, with no zero-point terms. A learned potential proposed the structures, r²SCAN+rVV10 converged them, and any other method is a single point on those. For five abstractions of H from silanes and germane by H or Br atoms in the gas, whose measured activation energies are 0.03 to 0.22 eV, r²SCAN+rVV10 and HSE06-D3(BJ) gave no barrier, and CCSD(T) on r²SCAN+rVV10's paths was 67% too low, so all missed our mark. The highest step of one atom's removal didn't predict the measured activation energies of eight whole etches of Si and SiO₂, and missed our mark. Three of those, all by halogens or their atoms, had a stage for which no path to a stable product was found, and the other five were off by 0.8 eV on average (about 80%). These checks, and any counts of repeated searches, are from calculations in our DFT code, another code. The quickest 26 of 28 steps that were searched afresh in both codes had the same sort of outcome, though in one a search found only a part of the path. Their r²SCAN+rVV10 barriers and other energies differed by a mean 0.018 eV (under 2%), and by at most 0.05 eV but for two reaction energies (0.13 and 0.28 eV), whose searches probably found different products. The other 2 weren't compared. RPBE has no dispersion term, so can put a state that dispersion binds, as it does a large adsorbed molecule, far too high. The methods' agreement is therefore also counted without it. A value “on a cluster” is a hybrid's on the slab, corrected to the named method on a cluster that is cut from it, and so isn't independent of that hybrid's."}, {"for": ["Si₀.₅Ge₀.₅(100)-(2×1), with one Cl on each dimer atom; site 4; (*Ge)SiCl₃; bond to *Ge (a back bond)", "Si₀.₅Ge₀.₅(100)-(2×1), with one Cl on each dimer atom; site 5; (*Si)GeCl₃; bond to *Si (a back bond)"], "about": "Plane-wave PAW DFT on slabs in VASP 6.6.1, with no zero-point terms. A learned potential proposed the structures, r²SCAN+rVV10 converged them, and any other method is a single point on those. For five abstractions of H from silanes and germane by H or Br atoms in the gas, whose measured activation energies are 0.03 to 0.22 eV, r²SCAN+rVV10 and HSE06-D3(BJ) gave no barrier, and CCSD(T) on r²SCAN+rVV10's paths was 67% too low, so all missed our mark. The highest step of one atom's removal didn't predict the measured activation energies of eight whole etches of Si and SiO₂, and missed our mark. Three of those, all by halogens or their atoms, had a stage for which no path to a stable product was found, and the other five were off by 0.8 eV on average (about 80%). These checks, and any counts of repeated searches, are from calculations in our DFT code, another code. The quickest 26 of 28 steps that were searched afresh in both codes had the same sort of outcome, though in one a search found only a part of the path. Their r²SCAN+rVV10 barriers and other energies differed by a mean 0.018 eV (under 2%), and by at most 0.05 eV but for two reaction energies (0.13 and 0.28 eV), whose searches probably found different products. The other 2 weren't compared. RPBE has no dispersion term, so can put a state that dispersion binds, as it does a large adsorbed molecule, far too high. The methods' agreement is therefore also counted without it."}], "members": [{"member": "Si₀.₅Ge₀.₅(100)-(2×1), with one Cl on each dimer atom; site 3; (*Ge)GeCl₃; bond to *Ge (a back bond)", "note": "Its own record lists a doubt. Earlier steps left its group in a pit, and the value includes the relief of any strain there. Its layer is crowded, and the value includes that strain or its relief.", "r²SCAN+rVV10": -2.89, "HSE06-D3(BJ)": -2.72, "rev-vdW-DF2": -2.79, "RPBE": -4.59}, {"member": "Si₀.₅Ge₀.₅(100)-(2×1), with one Cl on each dimer atom; site 4; (*Ge)SiCl₃; bond to *Ge (a back bond)", "note": "Its own record lists a doubt. Earlier steps left its group in a pit, and the value includes the relief of any strain there. Its layer is crowded, and the value includes that strain or its relief. It's to the lowest product found.", "r²SCAN+rVV10": -3.65, "HSE06-D3(BJ)": -3.42, "rev-vdW-DF2": -3.51, "RPBE": -5.36}, {"member": "Si₀.₅Ge₀.₅(100)-(2×1), with one Cl on each dimer atom; site 5; (*Si)GeCl₃; bond to *Si (a back bond)", "note": "Its own record lists a doubt. A search for the etchant's first reaction there has a record of its own. Earlier steps left its group in a pit, and the value includes the relief of any strain there. Its layer is crowded, and the value includes that strain or its relief. It's to the lowest product found.", "r²SCAN+rVV10": -3.26, "HSE06-D3(BJ)": -3.11, "rev-vdW-DF2": -3.19, "RPBE": -5.09}], "agreement": {"margin": 0.03, "all methods but RPBE": {"on_each_member's_sign": {"agree": 3, "disagree": 0}, "on_each_pair's_order": {"agree": 3, "disagree": 0}}, "all methods": {"on_each_member's_sign": {"agree": 3, "disagree": 0}, "on_each_pair's_order": {"agree": 3, "disagree": 0}}, "HSE06-D3(BJ) against r²SCAN+rVV10": {"on_each_member's_sign": {"agree": 3, "disagree": 0}, "on_each_pair's_order": {"agree": 3, "disagree": 0}, "mean_difference": 0.183, "mean_absolute_difference_as_percent_of_the_mean_size": 5.6, "mean_absolute_difference_in_changes_between_members_as_percent_of_their_mean_size": 10.5}, "rev-vdW-DF2 against r²SCAN+rVV10": {"on_each_member's_sign": {"agree": 3, "disagree": 0}, "on_each_pair's_order": {"agree": 3, "disagree": 0}, "mean_difference": 0.103, "mean_absolute_difference_as_percent_of_the_mean_size": 3.2, "mean_absolute_difference_in_changes_between_members_as_percent_of_their_mean_size": 9.2}, "RPBE against r²SCAN+rVV10": {"on_each_member's_sign": {"agree": 3, "disagree": 0}, "on_each_pair's_order": {"agree": 3, "disagree": 0}, "mean_difference": -1.75, "mean_absolute_difference_as_percent_of_the_mean_size": 53.5, "mean_absolute_difference_in_changes_between_members_as_percent_of_their_mean_size": 17.1}}}]}